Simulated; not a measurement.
{"formula": "Cs11RbO3", "space_group": "Pmn2_1", "property": "electric field gradients and quadrupole couplings", "method": {"name": "r²SCAN+rVV10", "program": "dft", "known_error": "In our tests on 74 crystals, 83 quadrupole couplings of various elements lay typically 10% from the measured ones, and within 25% four times in five, though small ones can be far off."}, "notes": ["The gradients are for atoms at rest. Vzz is the tensor's principal value of largest size. A coupling is the size of eQVzz/h, for the isotope's tabulated quadrupole moment Q (Stone, IAEA, INDC(NDS)-0833, 2021). A site's number counts its element's sites in the structure's order."], "caution": "Some of these results are doubtful; see the notes after them.", "structure": {"cell": {"a": 16.619, "b": 13.59, "c": 9.189}, "sites": [["Cs", "2a", 0, 0.0697, 0], ["Cs", "2a", 0, 0.164, 0.4226], ["Cs", "2a", 0, 0.5899, 0.4183], ["Cs", "2a", 0, 0.7908, 0.1424], ["Cs", "2a", 0, 0.8598, 0.5309], ["Cs", "4b", 0.17, 0.9438, 0.2957], ["Cs", "4b", 0.209, 0.7124, 0.6131], ["Cs", "4b", 0.2206, 0.6544, 0.1788], ["Rb", "2a", 0, 0.4284, 0.9102], ["O", "2a", 0, 0.9901, 0.2722], ["O", "4b", 0.1188, 0.744, 0.3691]], "relaxed_in": "r²SCAN+rVV10", "starting_structure": "a calculated one from the Materials Cloud three-dimensional crystals database, as copied in the data set Massive Atomic Diversity"}, "values": {"sites": {"Cs1": {"Vzz_1e21_V_per_m2": -16.4, "asymmetry": 0.15, "isotope": "133Cs", "quadrupole_coupling_size_MHz": 1.36, "highest_NQR_line_MHz": 0.29}, "Cs2": {"Vzz_1e21_V_per_m2": -15.5, "asymmetry": 0.07, "isotope": "133Cs", "quadrupole_coupling_size_MHz": 1.29, "highest_NQR_line_MHz": 0.276}, "Cs3": {"Vzz_1e21_V_per_m2": 12.9, "asymmetry": 0.26, "isotope": "133Cs", "quadrupole_coupling_size_MHz": 1.07, "highest_NQR_line_MHz": 0.228}, "Cs4": {"Vzz_1e21_V_per_m2": -7.04, "asymmetry": 0.06, "isotope": "133Cs", "quadrupole_coupling_size_MHz": 0.584, "highest_NQR_line_MHz": 0.125}, "Cs5": {"Vzz_1e21_V_per_m2": -5.73, "asymmetry": 0.01, "isotope": "133Cs", "quadrupole_coupling_size_MHz": 0.475, "highest_NQR_line_MHz": 0.102}, "Cs6": {"Vzz_1e21_V_per_m2": 13.9, "asymmetry": 0.44, "isotope": "133Cs", "quadrupole_coupling_size_MHz": 1.16, "highest_NQR_line_MHz": 0.243}, "Cs7": {"Vzz_1e21_V_per_m2": -16.2, "asymmetry": 0.1, "isotope": "133Cs", "quadrupole_coupling_size_MHz": 1.35, "highest_NQR_line_MHz": 0.288}, "Cs8": {"Vzz_1e21_V_per_m2": -15.2, "asymmetry": 0.11, "isotope": "133Cs", "quadrupole_coupling_size_MHz": 1.26, "highest_NQR_line_MHz": 0.27}, "Rb": {"Vzz_1e21_V_per_m2": 1.01, "asymmetry": 0.4, "isotope": "87Rb", "quadrupole_coupling_size_MHz": 3.27, "highest_NQR_line_MHz": 1.68}, "O1": {"Vzz_1e21_V_per_m2": 0.64, "asymmetry": 0.69, "isotope": "17O", "quadrupole_coupling_size_MHz": 0.397, "highest_NQR_line_MHz": 0.111}, "O2": {"Vzz_1e21_V_per_m2": 0.99, "asymmetry": 0.49, "isotope": "17O", "quadrupole_coupling_size_MHz": 0.615, "highest_NQR_line_MHz": 0.177}}}, "ground_state": {"method": "r²SCAN+rVV10", "program": "dft", "energy_above_hull_meV_per_atom": 5, "magnetic_order": "none", "kind_of_order_is_decided_in_this_method": false}, "notes_on_the_results": {"notes": ["At Rb, a coarser mesh of k-points changes the gradient by 22%.", "At Cs1, Cs2, Cs3, Cs4, Cs5, Cs6, Cs7, Cs8, O1 and O2, a coarser mesh of k-points may change the gradient by up to a quarter, or by 0.04 × 10²¹ V/m² where it is small.", "The remaining notes are on the crystal's structure and ground state.", "A rougher run with a net moment of 2 μB held in the primitive cell lay 6.0 meV per atom lower, so a state with moments probably lies lower."]}, "run_times": {"this_property": ["r²SCAN+rVV10 single point with electric field gradients, 2 runs (30 atoms): 1.8 min (48 k-points) and 1.9 min (45 k-points) on 16 vCPUs (AMD EPYC)."]}}